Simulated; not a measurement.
{"formula": "C16H26N2O7", "space_group": "P1", "property": "effective masses", "method": {"name": "r²SCAN+rVV10 without spin–orbit coupling or phonons, as the bare bands' conductivity masses, averaged over each edge's carriers at 300 K", "program": "The DFT code and BoltzTraP2 26.3.1"}, "notes": ["A carrier's mass is the harmonic mean over directions.", "The distance to the next band is the least at one k-point, among the states within 0.1 eV of the edge.", "A density-of-states mass gives the effective density of states at 300 K, and can lie under the conductivity mass where a band isn't parabolic.", "Values are capped at 50 mₑ. A heavier mass is only rough, and the interpolation's noise can make it far too light.", "Coordinates of k are in the reciprocal axes of the conventional cell.", "The remaining notes are on the crystal's structure and ground state.", "The gap in r²SCAN+rVV10 is typically 20 to 30% too narrow, by our tests."], "caution": "Some of these results are doubtful; see the notes after them.", "structure": {"cell": {"a": 7.381, "b": 7.415, "c": 7.914, "alpha": 75.16, "beta": 87.96, "gamma": 83.6}, "sites": [["C", "1a", 0, 0, 0], ["C", "1a", 0.0026, 0.4665, 0.2293], ["C", "1a", 0.0992, 0.8299, 0.5533], ["C", "1a", 0.1961, 0.5047, 0.2545], ["C", "1a", 0.2833, 0.8317, 0.6262], ["C", "1a", 0.3057, 0.323, 0.3545], ["C", "1a", 0.4436, 0.2204, 0.8603], ["C", "1a", 0.492, 0.376, 0.3851], ["C", "1a", 0.6415, 0.2142, 0.9084], ["C", "1a", 0.7738, 0.1695, 0.7696], ["C", "1a", 0.7725, 0.8127, 0.4062], ["C", "1a", 0.811, 0.7051, 0.575], ["C", "1a", 0.8711, 0.055, 0.1381], ["C", "1a", 0.8998, 0.9284, 0.3196], ["C", "1a", 0.9718, 0.1475, 0.8265], ["C", "1a", 0.9751, 0.714, 0.6495], ["H", "1a", 0.0086, 0.2817, 0.8413], ["H", "1a", 0.0069, 0.6319, 0.7813], ["H", "1a", 0.0609, 0.1094, 0.7252], ["H", "1a", 0.1393, 0.9871, 0.047], ["H", "1a", 0.1918, 0.6061, 0.3341], ["H", "1a", 0.1892, 0.5752, 0.0056], ["H", "1a", 0.2183, 0.0983, 0.3062], ["H", "1a", 0.2393, 0.2799, 0.4827], ["H", "1a", 0.2759, 0.8184, 0.7668], ["H", "1a", 0.3457, 0.9584, 0.5624], ["H", "1a", 0.3736, 0.7124, 0.6043], ["H", "1a", 0.3528, 0.2461, 0.9652], ["H", "1a", 0.4144, 0.3329, 0.7423], ["H", "1a", 0.4187, 0.0879, 0.8332], ["H", "1a", 0.5021, 0.6725, 0.045], ["H", "1a", 0.5914, 0.1062, 0.172], ["H", "1a", 0.6487, 0.9383, 0.0627], ["H", "1a", 0.6459, 0.8018, 0.3464], ["H", "1a", 0.6672, 0.3465, 0.9362], ["H", "1a", 0.7161, 0.6376, 0.0393], ["H", "1a", 0.7566, 0.3389, 0.3412], ["H", "1a", 0.7128, 0.6147, 0.645], ["H", "1a", 0.7411, 0.0401, 0.74], ["H", "1a", 0.7511, 0.2823, 0.6508], ["H", "1a", 0.8927, 0.197, 0.1422], ["H", "1a", 0.9739, 0.8617, 0.9865], ["O", "1a", 0.2799, 0.5776, 0.091], ["O", "1a", 0.3163, 0.1821, 0.2637], ["O", "1a", 0.5057, 0.4965, 0.4631], ["O", "1a", 0.6123, 0.7339, 0.0092], ["O", "1a", 0.6281, 0.2881, 0.3196], ["O", "1a", 0.9219, 0.3862, 0.3664], ["O", "1a", 0.9414, 0.513, 0.0766], ["N", "1a", 0.06, 0.9369, 0.392], ["N", "1a", 0.6784, 0.0679, 0.0793]], "relaxed_in": "r²SCAN+rVV10", "starting_structure": "a measured one from the Crystallography Open Database"}, "values": {"electron_mass_mₑ": 23, "electron_masses_by_direction_mₑ": {"at 2° from the normal to the bc plane": 9.3, "at 2° from b": 43, "normal to the ab plane": "over 50"}, "electron_density_of_states_mass_mₑ": 13, "effective_density_of_conduction_states_at_300_K_per_cm3": 1.2e+21, "conduction_bottom_at": "zone-boundary point k = (0.5, 0, 0.5)", "distance_to_the_next_conduction_band_eV": 0.49, "hole_mass_mₑ": "over 50", "hole_masses_by_direction_mₑ": {"at 8° from b": "over 50", "at 8° from the normal to the bc plane": "over 50", "normal to the ab plane": "over 50"}, "hole_density_of_states_mass_mₑ": 22, "effective_density_of_valence_states_at_300_K_per_cm3": 2.5e+21, "valence_top_at": "zone-boundary point k = (0.5, 0.5, 0)", "distance_to_the_next_valence_band_eV": 0.31}, "ground_state": {"method": "r²SCAN+rVV10", "program": "dft", "energy_above_hull_meV_per_atom": 128, "magnetic_order": "none"}, "notes_on_the_results": {"notes": ["Electrons, whose edge lies at the zone-boundary point k = (0.5, 0, 0.5): 9.26 mₑ at 2° from the normal to the bc plane, 43.2 at 2° from b and 670 normal to the ab plane, with a harmonic mean of 22.6. Their density-of-states mass, with all bands and valleys, is 13.3 mₑ. At the edge's own wavevector, the next band lies 0.56 eV higher. Among the states within 0.1 eV of the edge, that vertical distance falls to about 0.49 eV.", "Holes, whose edge lies at the zone-boundary point k = (0.5, 0.5, 0): 54 mₑ at 8° from b, 69 at 8° from the normal to the bc plane and 1200 normal to the ab plane, with a harmonic mean of 89. Their density-of-states mass, with all bands and valleys, is 21.7 mₑ. At the edge's own wavevector, the next band lies 0.34 eV lower. Among the states within 0.1 eV of the edge, that vertical distance falls to about 0.31 eV.", "HSE06 puts the valence top at zone-boundary point k = (0.5, 0.5, 0.5), so the holes' masses may differ from these."], "on_the_method": {"known_error": "We have no test on bands as narrow as its electrons' and holes', whose masses depend strongly on the functional, and whose real carriers often hop as small polarons."}}, "run_times": {"this_property": ["r²SCAN+rVV10 single point with band energies, 4 runs (51 atoms, 3×3×3 k-mesh): from 27 s (bands at 74 k-points) to 65 s (bands at 320 k-points) on 16 vCPUs (AMD EPYC), summing to 3.2 min.", "BoltzTraP2, band interpolation and Boltzmann transport (51 atoms, 4 bands, 120 irreducible k-points): 3 s on 4 vCPUs (AMD EPYC).", "Together these used 51 vCPU-minutes."]}}